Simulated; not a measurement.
{"material": "amorphous Si₇₄Ta₁₉Al₇ oxynitride with 35% N", "family": "silicate, aluminate and oxynitride glasses", "design": {"Al": 7, "Mg": 0, "Sr": 0, "La": 0, "Y": 0, "Sc": 0, "Ta": 19, "Ti": 0, "nitrogen": 35}, "nominal_atomic_percent": {"Si": 26.88, "Ta": 6.9, "Al": 2.54, "O": 41.39, "N": 22.29}, "method": "A learned potential (a NEP fitted to r²SCAN) cooled 16 melts of about 400 atoms from 4026 K at 7 K/ps in LAMMPS. Anions were kept from pairing in the melts, and any percentage of N in the name is of the anions. The densities and neighbours are the potential's, at 300 K, over the 16 that stayed amorphous. The mean coordination counts the anions around a cation, which lie within 2.4 Å of Al, 2.1 Å of Si and 2.6 Å of Ta, or 0.1 Å more for nitrogen. The neighbours are counted in the same way. The rest are means over small cells, which the potential quenched faster. r²SCAN in the DFT code relaxed the atoms without spin, in a cell whose volume the potential had set, and HSE06 was run on the result. A gap lies between a cell's highest filled and lowest empty levels at Γ, so tail and defect states count. The formation energy is from the elements' crystals and O₂ and N₂ molecules, with no correction. The quench is many orders of magnitude faster than any real melt's, and the glass has no hydrogen or pores, so a deposited film may be denser or lighter. This composition may crystallise, unmix or lose nitrogen when it is really melted.", "check_against_measurements": {"summary": "This method's density was compared with 56 measurements on bulk silicate, aluminate and oxynitride glasses, of which 23 were new after the potential's last refit. It was 4% low on average and 11% low at worst, in the only glass with Ta, and a change between two glasses was off by 3.7% (root mean square). Only one glass had Ti, and every one with nitrogen also had Mg, Sr, Sc, Y or La. The number density is the same quantity over the known mean mass, so it has the same errors. No deposited film was compared, and nor was any gap, formation energy or coordination number.", "properties": {"density": {"bar": "met", "least_change_taken_as_resolved": "8%"}, "number density": {"bar": "met", "least_change_taken_as_resolved": "8%"}}}, "density_g_per_cm3": {"mean": 3.748, "standard_error": 0.016}, "atoms_per_nm3": {"mean": 74.093, "standard_error": 0.284}, "mean_coordination": {"mean": 4.188, "standard_error": 0.006}, "formation_energy_ev_per_atom": {"mean": -2.166, "standard_error": 0.007}, "r2scan_gap_ev": {"mean": 2.626, "standard_error": 0.071}, "hse06_gap_ev": {"mean": 3.581, "standard_error": 0.081}, "each_glass_density_g_per_cm3": [3.86, 3.632, 3.725, 3.761, 3.729, 3.685, 3.736, 3.684, 3.754, 3.812, 3.72, 3.709, 3.865, 3.721, 3.828, 3.745], "neighbours": {"Al": {"O": {"number": 2.636, "distance_angstrom": 1.795}, "N": {"number": 1.488, "distance_angstrom": 1.9}}, "Si": {"O": {"number": 2.344, "distance_angstrom": 1.637}, "N": {"number": 1.654, "distance_angstrom": 1.732}}, "Ta": {"O": {"number": 2.456, "distance_angstrom": 1.981}, "N": {"number": 2.497, "distance_angstrom": 2.029}}}, "small_cells": {"asked": 6, "relaxed": 6, "with_hse06": 6, "whose_relaxation_ended_early": 0, "with_crystalline_order": 0}, "run_times": ["a learned potential's quench at 7 K/ps in LAMMPS, 4 melts to a run, 4 runs (397 to 402 atoms): 4,023 to 4,203 s each on 4 vCPUs (AMD EPYC).", "a learned potential's quench of 6 small cells in LAMMPS (80 atoms): 396 s on 4 vCPUs (AMD EPYC).", "r²SCAN relaxation, 6 runs (77 to 80 atoms): 32 to 73 s each on 16 vCPUs (Intel Xeon).", "r²SCAN single point, 6 runs (77 to 80 atoms): 6 to 13 s each on 16 vCPUs (AMD EPYC, Intel Xeon).", "HSE06 single point, 6 runs (77 to 80 atoms): 14 to 45 s each on 16 vCPUs (AMD EPYC, Intel Xeon)."]}